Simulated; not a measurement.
{"formula": "SrTiO3", "space_group": "Pm-3m", "property": "point defect", "of": {"defect": "Co on Sr's site"}, "method": {"name": "DD-RSH-CAM supercell at one k-point, with the atoms relaxed from where r²SCAN left them after a search in PBEsol, and corrected for its size", "program": "VASP 6.6.1, with our DFT code for the band gap and the permittivities, and pydefect 0.10.1 for the correction", "known_error": "Only four levels of V to Ni in semiconductors were checked, which were 0.5 eV from measured ones on average and up to 1.2; those tests had no relaxation in the hybrid. This method failed a later check on 3d metals on a host atom's site, though it would have passed without the cases in Ge. It missed 4 of 13 measured levels, and we allowed at most a fifth. With each missed one put at a band edge, it was off by 27% of the gap on average, and a guess of mid-gap by 28%. That leaves out 32 more, which it hadn't settled or hadn't been run for. Of the 8 in hosts other than Ge it missed 1, and was off by 19%, against that guess's 23%."}, "notes": ["Charges from +3 to −1 were calculated, in a supercell of 60 atoms whose images lie 9.6 Å apart. There, at one mean-value k-point, away from Γ, VASP relaxed 29 defect structures with PBEsol, and then, with r²SCAN, the best at each charge that the defect held. A relaxation stops, often at its first step in the second functional, once it is predicted to gain under 4 meV more in the first or 8 meV in the second, and that gain is counted. One that runs out of steps may have up to 50 meV left. The size correction (after Kumagai and Oba) uses a static permittivity taken as over 200. In our DFT code's perturbation theory with r²SCAN a polar vibration is imaginary, at 87i cm⁻¹, so the crystal has no static permittivity of its own, and that vibration is taken as real and very soft.", "The remaining notes are on the crystal's structure and ground state.", "The gap in r²SCAN is typically 20 to 30% too narrow, by our tests."], "caution": "Some of these results are doubtful; see the notes after them.", "values": {"host_band_gap_eV": 4.26, "stable_charges": null, "transition_levels": [{"charges": "+3/0", "above_valence_band_eV": null, "below_conduction_band_eV": null}, {"charges": "0/-1", "above_valence_band_eV": null, "below_conduction_band_eV": null}]}, "structure": {"cell": {"a": 3.907}, "sites": [["Sr", "1a", 0, 0, 0], ["Ti", "1b", 0.5, 0.5, 0.5], ["O", "3c", 0, 0.5, 0.5]], "relaxed_in": "r²SCAN", "starting_structure": "a measured one from the Crystallography Open Database"}, "ground_state": {"method": "r²SCAN", "program": "our DFT code", "energy_above_hull_meV_per_atom": 0, "magnetic_order": "none"}, "notes_on_the_results": {"notes": ["The perfect crystal gains by a distortion that a defect or a carrier set off in another calculation, so it is probably unstable at 0 K, and these numbers are for the undistorted form.", "VASP then relaxed the perfect cell and five of the defect's structures in DD-RSH-CAM, on the same lattice. The perfect cell's atoms hardly moved. The valence-band top is the perfect cell's highest level, moved by r²SCAN's step from its k-point to the true top, and the gap of 4.3 eV is DD-RSH-CAM's by our DFT code. DD-RSH-CAM's share of exact exchange falls from 100% at short range to 18% at long range, which is the inverse of the crystal's electronic permittivity, and is half way between at 0.3 Å. Where a band edge is made of d levels whose shell isn't full, DD-RSH-CAM's gap can be far too wide: by 1 to 3 eV in the monoxides from MnO to NiO (Liu et al., 2020, J. Phys.: Condens. Matter 32, 015502). In our tests it is 0.7 eV too wide in TiO₂, whose shell is empty, and in LiCoO₂, whose cobalt has no moment, it is 6.5 eV where HSE06 gives 4.2.", "With r²SCAN, VASP also ran the states that are stable or nearly so in a larger supercell, of 130 atoms whose images lie 12.4 Å apart, but at a charge of +3, a carrier that was held in the first cell didn't stay localised there. So they all keep the first cell's energies, of which that state's is less sure than usual.", "As the Fermi level rises through the gap, the defect's charge seems to go from +3 to 0, then −1. (+3/0) isn't settled, and came out 0.74 eV above the valence-band top and 3.52 eV below the conduction-band bottom. It takes more than one electron at once (negative U), and there the charge +2 lies 0.33 eV higher and +1 lies 0.90 eV higher. (0/−1) isn't settled, and came out 3.76 eV above the valence-band top and 0.50 eV below the conduction-band bottom.", "Counting from the valence-band top, the study from r²SCAN's energies, in HSE06's gap of 3.3 eV, has (+3/+2) at 0.26 eV; (+2/+1) at 0.85 eV; (+1/0) at 1.39 eV; (0/−1) at 2.87 eV. That puts (+3/+2) 3.08 eV, (+2/+1) 2.48 eV, (+1/0) 1.95 eV and (0/−1) 0.46 eV below HSE06's conduction-band bottom.", "At a charge of 0, with three unpaired electrons and 95% of the atoms' spin on one Co, it has 5 O at 2.05 to 2.19 Å, where Sr had 12 O at 2.76 Å (of which 7 O are now 3.02 to 3.64 Å away), and lies 0.9 Å off the site. At a charge of −1, with two unpaired electrons and 72% of the atoms' spin on one Co, it has 5 O at 2.07 to 2.18 Å, where Sr had 12 O at 2.76 Å (of which 7 O are now 3.14 to 3.58 Å away), and lies 0.9 Å off the site. At a charge of +3, with two unpaired electrons and 61% of the atoms' spin on one Co, it has 5 O at 1.84 to 2.43 Å, where Sr had 12 O at 2.76 Å (of which 7 O are now 3.01 to 3.74 Å away), and lies 1.0 Å off the site.", "The defect's own relaxation in DD-RSH-CAM gained 1.43 eV at +3, 0.44 eV at +2, 0.08 eV at +1, 0.08 eV at 0 and 0.71 eV at −1.", "The following capture's numbers are only for information, and aren't settled, since one of its two states isn't counted as stable. At a charge of +3 the defect can capture an electron from the conduction-band bottom, which frees 3.20 eV. The atoms then move, by 3.1 amu^½ Å in mass-weighted distance, and give 0.93 eV to phonons, so the emission peaks at 2.26 eV. Of that relaxation, 0.50 eV is the correction for the cell's size, mostly for the ions' polarisation beyond it. The motion and its forces are only those within the cell. By the forces that set off that motion, the phonons' mean energy is 82 meV, and so the Huang–Rhys factor is 11. That makes the band 0.65 eV wide at half its height in the cold, and 0.68 eV at 300 K. The two states' parabolas cross 1.4 eV up, which is the classical barrier to capture without light. Any error in DD-RSH-CAM's gap passes into these energies. This capture is at the level (+3/+2), 1.07 eV above the valence-band top and 3.20 eV below the conduction-band bottom. That isn't among the levels above, since the state at a charge of +2 misses being stable by 0.33 eV where it comes nearest. In that state, with one unpaired electron and 58% of the atoms' spin on one Co, it has 5 O at 2.00 to 2.06 Å, where Sr had 12 O at 2.76 Å (of which 7 O are now 3.08 to 3.72 Å away), and lies 1.0 Å off the site.", "Where Co has a partly filled d or f shell, its levels are less sure, since its starting structures and spins come from semilocal functionals, and a hybrid too can misplace such a shell. At a charge of +3 the host's own atoms have taken moments in the hybrid, which the runs without spin lack. That can make it far too stable, so these levels and energies can't be trusted.", "No charge more positive than +3 was calculated, though it may reach one, so a level may be missing. Only the nearest neighbours are listed, so longer bonds may be left out.", "In r²SCAN another spin lay about as low at a charge of +2 and +1. The hybrid may not have been run with that spin, so such a charge may be more stable than it seems here.", "The functionals r²SCAN and HSE06 agree that this defect can turn positive (a donor level), but not on whether it can also turn negative (an acceptor level): in r²SCAN it is stable at a charge of +3, +2, +1, 0 and −1; in HSE06 at +3, +2, +1 and 0. A level counts here however deep it is, and needn't dope the crystal. The defect has no settled list of charges in DD-RSH-CAM. Of the levels that can be compared, (+1/0) differs most: r²SCAN and HSE06 put it 42% and 22% of the way up their gaps, and differ by 20% of the gap. Levels that aren't settled in DD-RSH-CAM are left out of this comparison, and the functionals may differ more on those. These results aren't independent: each hybrid starts from r²SCAN's structures and spins and tries no other charge, and r²SCAN takes HSE06's band edges.", "Across a series of dopants on Sr's site in this crystal, r²SCAN, HSE06 and DD-RSH-CAM mostly agree on the trend of the levels that all three give as values. Among 10 dopants, 25 pairs of those levels have the same charges and lie at least 5% of the gap apart in some functional, and all three put 23 of these pairs in the same order. That leaves out any level that one of them doesn't settle, on which they may agree less. On whether a dopant can turn positive, negative, both or neither anywhere in the gap, they agree for 6 of the 7 whose stable charges all three give."]}, "run_times": {"this_property": ["Our DFT code, r²SCAN DFPT permittivity and Born charges with their ground state (5 atoms, 256 k-points, further k-points of its own for the field's response): 14 s on 4 vCPUs (Intel Xeon Platinum 8259CL).", "Our DFT code, RPA@r²SCAN dielectric matrix at one q-point with its ground state (5 atoms, 2×2×2 k-mesh, 535 empty bands, 150 eV screening cutoff): 4 s on 4 vCPUs (AMD EPYC).", "Our DFT code, DD-RSH-CAM single point (5 atoms, 128 k-points): 7 s on 16 vCPUs (AMD EPYC).", "Our DFT code, r²SCAN single point (5 atoms, 128 k-points): 6 s on 4 vCPUs (Intel Xeon Platinum 8259CL).", "Our DFT code, HSE06 single point (5 atoms, 128 k-points): 5 s on 16 vCPUs (AMD EPYC).", "Our DFT code, r²SCAN single point with band energies (5 atoms, 500 k-points, bands at 4 k-points): 4 s on 4 vCPUs (AMD EPYC).", "Our DFT code, r²SCAN DFPT Γ-point phonons, permittivity and Born charges with their ground state (5 atoms, 256 k-points, further k-points of its own for the field's response): 16 s on 4 vCPUs (Intel Xeon 6975P-C).", "pydefect, finite-size charge corrections, 43 runs: 1 to 4 s each on 4 vCPUs, summing to 96 s.", "Its runs, timed or not, include those on the perfect crystal, and the semilocal search for the defect's structures."]}}